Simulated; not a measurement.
{"formula": "Ba3In2As4", "space_group": "Pnnm", "property": "electric field gradients and quadrupole couplings", "method": {"name": "r²SCAN+rVV10", "program": "dft", "known_error": "In our tests on 74 crystals, 83 quadrupole couplings of various elements lay typically 10% from the measured ones, and within 25% four times in five, though small ones can be far off."}, "notes": ["The gradients are for atoms at rest. Vzz is the tensor's principal value of largest size. A coupling is the size of eQVzz/h, for the isotope's tabulated quadrupole moment Q (Stone, IAEA, INDC(NDS)-0833, 2021). A site's number counts its element's sites in the structure's order.", "Spin–orbit coupling is left out, which can move the gradients at and beside In. In our tests it moved some heavy elements' by next to nothing, and Bi's in Bi₂Se₃ by over half."], "caution": "Some of these results are doubtful; see the notes after them.", "values": {"sites": {"Ba1": {"Vzz_1e21_V_per_m2": -5.89, "asymmetry": 0.42, "isotope": "137Ba", "quadrupole_coupling_size_MHz": 33.6, "highest_NQR_line_MHz": 17.3}, "Ba2": {"Vzz_1e21_V_per_m2": 7.21, "asymmetry": 0.44, "isotope": "137Ba", "quadrupole_coupling_size_MHz": 41.1, "highest_NQR_line_MHz": 21.2}, "In": {"Vzz_1e21_V_per_m2": -4.24, "asymmetry": 0.45, "isotope": "115In", "quadrupole_coupling_size_MHz": 79.1, "highest_NQR_line_MHz": 13.0}, "As1": {"Vzz_1e21_V_per_m2": -19.9, "asymmetry": 0.11, "Vzz_axis": "along c", "isotope": "75As", "quadrupole_coupling_size_MHz": 150, "highest_NQR_line_MHz": 75.1}, "As2": {"Vzz_1e21_V_per_m2": -15.1, "asymmetry": 0.82, "Vzz_axis": "at 86° to its shortest bond (to In)", "isotope": "75As", "quadrupole_coupling_size_MHz": 113, "highest_NQR_line_MHz": 62.6}}}, "structure": {"cell": {"a": 7.471, "b": 17.154, "c": 4.523}, "sites": [["Ba", "2a", 0, 0, 0], ["Ba", "4g", 0.3098, 0.2021, 0], ["In", "4g", 0.1296, 0.4172, 0], ["As", "4g", 0.2264, 0.5675, 0], ["As", "4g", 0.2526, 0.8383, 0]], "relaxed_in": "r²SCAN+rVV10", "starting_structure": "a guess, made by putting other elements into another crystal's structure, and relaxing or resizing it with learned potentials"}, "ground_state": {"method": "r²SCAN+rVV10", "program": "dft", "energy_above_hull_meV_per_atom": 0, "magnetic_order": "none"}, "notes_on_the_results": {"notes": ["By Löwdin's projections, As1's p orbital along the axis of Vzz holds 1.48 electrons, and the two across it 1.20 each on average; As2's p orbital along the axis of Vzz holds 1.44 electrons, and the two across it 1.22 each on average. These counts move charge from anions to cations, so they compare only between sites with like neighbours, and to about 0.03 electron. In our tests such counts followed large changes of a gradient, but not always those of about 10%.", "Where the asymmetry is near 1, Vzz's sign and axis say little.", "The remaining notes are on the crystal's structure and ground state.", "In r²SCAN+rVV10, a gap as narrow as this crystal's is often half the real one, or less."]}, "run_times": {"this_property": ["r²SCAN+rVV10 single point with electric field gradients (18 atoms, 80 k-points): 16 s on 16 vCPUs (AMD EPYC).", "r²SCAN+rVV10 single point (18 atoms, 80 k-points): 27 s on 16 vCPUs (AMD EPYC).", "Together these used 11 vCPU-minutes."]}}